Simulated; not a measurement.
{"material": "amorphous SiO₂/largely crystalline HfO₂ with an oxide layer of Ce, at 3.6×10¹⁴ cations/cm²", "family": "thinner and thicker dipole layers between amorphous silica and largely crystalline hafnia", "design": {"dopant": "Ce", "codopant": null, "share": 50, "cations": 4}, "added_cations_1e14_per_cm2": {"Ce": 3.63}, "method": "Learned potentials made this structure. NEP89 quenched the two films, and PET-MAD relaxed them, and then, with every mass set to 25 u, melted the middle of the stack at 5000 K, held it at 3200 K for 4.5 ps, cooled it to 1400 K in 9 ps and then to 100 K, and relaxed it. r²SCAN at 500 eV (PAW, Γ point, dipole correction) then relaxed it for up to 12 steps, towards 0.12 eV/Å. Atoms tagged 0 stayed where the potentials put them, and those tagged 2 moved as one body. The undoped stacks' and crystalline oxides' values were calculated beforehand in the DFT code, with the same PAW files. A threshold shift is the vacuum step of a blank, which is the same stack with a layer of HfO₂, less this stack's. The blank's layer has as many cations as this one. What HSE06 adds to the blank is taken from a blank with eight. No cell was tested for whether bonds still join the silica to the hafnia.", "check_against_measurements": "At this dose the method failed its check. With La, Al and Y, mean shifts from the blank were 0.165 V off, where predicting no shift gives 0.166, though the three came out in the measured order. From the stack with no layer, which wasn't the check's zero, they were 0.05 V off. The measured values were interpolated or scaled from other doses, and the other elements and quantities are unchecked at this one. No measured shift was compared for Ce.", "limits": "There is no silicon channel, gate metal or fixed charge, and the layer was put at the interface by hand. The potentials have no explicit long-range electrostatics. PET-MAD's energies favour large dipoles more than r²SCAN's do, so it probably exaggerates differences between layers. The slab's free faces can set its gap. The melt's height is fixed by an assumed volume for each oxide, which the added thickness mostly repeats.", "note": "This is one small glass. Its step scatters from glass to glass by 0.6 to 1.2 V, depending on the layer, so only the mean of many is a prediction. A state's shares are as the DFT code divides it among the atoms, and another division would give other shares.", "zero_of_the_shifts": "The blank only adds HfO₂ to HfO₂, which should shift nothing, yet its vacuum step lies 0.21 ± 0.05 V from that of the stack with no layer, for an unknown cause. So the zero of these shifts is unsure by about that much, and those from the blank were mostly more negative than the measured ones.", "threshold_shift_of_all_cells_V": {"mean": -0.343, "standard_error": 0.061, "cells": 125, "mean_from_the_stack_with_no_layer": -0.133}, "r2SCAN": {"vacuum_step_hafnia_less_silica_eV": -0.847, "slab_gap_eV": 0.892, "highest_filled_state_shares": {"O": 0.95, "Si": 0.0, "Hf": 0.04, "Ce": 0.0}, "lowest_empty_state_shares": {"O": 0.03, "Si": 0.0, "Hf": 0.0, "Ce": 0.97}, "threshold_shift_V": -0.766, "largest_force_left_eV_per_angstrom": 0.773, "dopants": {"Ce": {"effective_coordination_number": 4.37, "oxygen_bond_angstrom": 2.189, "share_of_its_oxygens_on_Si": 0.5, "share_of_its_oxygens_on_Hf": 0.67}}, "Si_O_Si_bridges": 42, "oxygens_on_one_Si": 13, "O_O_bonds": 0}, "structure_from_the_learned_potentials": {"cell_angstrom": [10.5, 10.5, 28.0], "elements": "O O O O O O Si O O O O Si O Si O O O O O O Si Si O O O Si O O Si Si O O Si O O O Si Si O O O Si O Si O Si O O O O O Si Si Si O O Si Si O Si O Si O Si O O O Si O O O Si O Hf Hf O O Hf O Hf Hf O O Hf O O Hf O O O O O Hf Hf Hf O O O O O O Hf O Hf O O O Hf O Hf O Hf Hf Hf O O Hf O O O O O O Hf O O O O O O O O Hf O O O Hf Hf O O Hf Hf O O O O Ce Ce O Ce O O Ce O O O", "tags": "011100101001001010101011100101000010110010110100011001110010010011011101122211221122222221111111222122221222111221111121211112221121122121222111111111111111", "positions_angstrom": [[5.513, 0.102, 5.523], [0.28, 9.032, 10.389], [2.152, 2.497, 11.216], [5.665, 7.06, 10.58], [1.048, 9.253, 6.287], [4.401, 6.578, 8.411], [4.367, 3.438, 9.672], [0.268, 1.223, 5.482], [6.036, 0.369, 12.577], [9.171, 1.807, 7.468], [7.974, 6.078, 5.354], [8.652, 1.844, 12.467], [6.774, 4.021, 6.332], [9.333, 6.546, 8.096], [9.34, 0.351, 12.127], [2.059, 8.61, 8.6], [1.751, 7.252, 10.902], [5.366, 3.629, 8.414], [9.572, 6.483, 9.703], [2.837, 3.448, 8.974], [4.818, 7.847, 9.36], [8.251, 4.642, 6.132], [4.369, 4.726, 10.664], [10.224, 6.347, 12.158], [4.039, 4.177, 17.325], [6.03, 10.327, 8.537], [4.247, 4.987, 6.369], [6.394, 0.209, 10.025], [10.263, 1.562, 8.621], [2.015, 8.886, 10.263], [8.074, 7.434, 7.541], [4.642, 2.486, 6.115], [9.298, 1.867, 5.848], [9.106, 3.44, 5.411], [9.445, 0.582, 9.608], [2.879, 0.58, 6.022], [6.111, 1.27, 11.225], [1.385, 6.538, 16.293], [4.71, 0.629, 7.997], [7.489, 8.835, 5.427], [2.128, 10.344, 11.156], [4.408, 0.924, 6.407], [9.372, 1.912, 18.536], [2.259, 1.138, 12.14], [7.22, 0.104, 7.484], [4.965, 5.894, 11.573], [5.75, 8.758, 8.3], [9.016, 5.047, 7.522], [2.831, 7.26, 6.466], [1.086, 1.548, 13.252], [8.303, 8.845, 10.952], [1.318, 0.357, 6.402], [1.547, 7.996, 7.193], [1.591, 3.423, 10.027], [9.038, 9.321, 15.089], [1.167, 4.917, 10.452], [7.268, 7.373, 6.108], [4.265, 6.544, 6.789], [1.23, 8.237, 13.545], [5.257, 3.793, 6.801], [1.049, 0.831, 7.939], [0.446, 3.056, 13.584], [5.643, 7.14, 6.147], [7.098, 10.354, 5.872], [4.905, 2.217, 10.627], [3.748, 8.668, 10.24], [0.276, 7.023, 7.476], [9.508, 9.94, 10.749], [7.116, 7.849, 13.6], [0.233, 2.882, 9.367], [8.124, 0.929, 5.21], [0.396, 6.317, 10.683], [7.52, 2.178, 16.842], [0.442, 1.93, 22.359], [0.443, 7.185, 22.357], [5.695, 3.083, 22.781], [2.439, 6.373, 15.082], [5.738, 3.325, 16.715], [9.197, 8.334, 22.782], [9.194, 9.77, 21.254], [0.566, 0.665, 18.624], [9.039, 9.911, 19.062], [2.188, 8.332, 22.784], [7.442, 7.186, 22.362], [7.442, 0.68, 20.773], [3.942, 0.68, 20.771], [2.193, 4.519, 21.261], [5.693, 8.334, 22.79], [9.193, 5.892, 22.731], [5.596, 4.895, 15.23], [2.047, 1.904, 18.219], [0.42, 5.258, 16.736], [5.567, 8.948, 17.324], [1.777, 6.384, 13.107], [7.425, 0.953, 18.527], [10.353, 2.93, 15.095], [7.446, 3.407, 20.966], [3.943, 5.932, 20.776], [0.446, 5.923, 20.778], [0.078, 10.176, 16.974], [0.444, 3.397, 20.968], [3.942, 7.183, 22.362], [5.69, 0.642, 22.728], [2.192, 9.768, 21.252], [6.252, 5.584, 12.494], [0.443, 8.647, 20.959], [2.196, 5.89, 22.732], [5.694, 4.523, 21.256], [0.333, 7.764, 16.072], [3.731, 0.97, 18.666], [2.081, 6.821, 17.754], [5.692, 9.771, 21.258], [9.197, 4.521, 21.26], [7.606, 5.964, 18.573], [5.781, 5.17, 19.115], [9.269, 4.698, 19.068], [4.027, 0.383, 14.918], [5.745, 9.899, 19.12], [2.191, 3.079, 22.789], [8.09, 1.562, 13.959], [3.943, 3.406, 20.971], [1.308, 4.417, 13.412], [2.16, 4.77, 19.232], [3.874, 5.69, 18.462], [5.573, 2.02, 18.473], [9.192, 0.64, 22.726], [3.944, 8.654, 20.973], [0.442, 0.673, 20.774], [5.002, 1.983, 15.493], [3.809, 6.408, 12.633], [7.442, 5.933, 20.778], [7.525, 4.719, 17.026], [9.052, 8.807, 17.309], [9.193, 3.082, 22.786], [5.691, 5.892, 22.73], [4.129, 10.381, 17.08], [7.443, 1.936, 22.355], [0.48, 5.832, 18.745], [7.442, 8.654, 20.971], [2.192, 0.638, 22.724], [3.942, 1.932, 22.357], [0.592, 9.451, 14.943], [2.22, 10.036, 19.201], [7.328, 10.09, 16.986], [3.549, 0.956, 13.063], [2.186, 10.47, 15.299], [7.902, 7.025, 11.923], [9.304, 3.366, 16.857], [5.293, 9.188, 15.157], [7.286, 10.122, 14.224], [7.249, 7.621, 17.471], [4.665, 7.14, 17.163], [5.148, 6.653, 14.734], [9.69, 3.086, 12.5], [7.459, 2.19, 11.413], [9.509, 7.22, 18.512]]}, "structure_after_r2SCAN": {"cell_angstrom": [10.5, 10.5, 28.0], "elements": "O O O O O O Si O O O O Si O Si O O O O O O Si Si O O O Si O O Si Si O O Si O O O Si Si O O O Si O Si O Si O O O O O Si Si Si O O Si Si O Si O Si O Si O O O Si O O O Si O Hf Hf O O Hf O Hf Hf O O Hf O O Hf O O O O O Hf Hf Hf O O O O O O Hf O Hf O O O Hf O Hf O Hf Hf Hf O O Hf O O O O O O Hf O O O O O O O O Hf O O O Hf Hf O O Hf Hf O O O O Ce Ce O Ce O O Ce O O O", "tags": "011100101001001010101011100101000010110010110100011001110010010011011101122211221122222221111111222122221222111221111121211112221121122121222111111111111111", "positions_angstrom": [[5.513, 0.102, 5.523], [0.405, 9.092, 10.446], [1.998, 2.524, 11.157], [5.773, 7.07, 10.509], [1.048, 9.253, 6.287], [4.401, 6.578, 8.411], [4.363, 3.469, 9.656], [0.268, 1.223, 5.482], [6.014, 0.515, 12.61], [9.171, 1.807, 7.468], [7.974, 6.078, 5.354], [8.788, 1.982, 12.441], [6.774, 4.021, 6.332], [9.333, 6.546, 8.096], [9.586, 0.528, 12.109], [2.059, 8.61, 8.6], [1.864, 7.264, 10.864], [5.366, 3.629, 8.414], [9.608, 6.582, 9.708], [2.837, 3.448, 8.974], [4.866, 7.833, 9.345], [8.251, 4.642, 6.132], [4.309, 4.782, 10.612], [10.336, 6.376, 12.128], [4.606, 4.875, 16.896], [6.03, 10.327, 8.537], [4.247, 4.987, 6.369], [6.399, 0.206, 10.042], [10.263, 1.562, 8.621], [2.118, 8.924, 10.265], [8.074, 7.434, 7.541], [4.642, 2.486, 6.115], [9.298, 1.867, 5.848], [9.106, 3.44, 5.411], [9.474, 0.531, 9.591], [2.879, 0.58, 6.022], [6.173, 1.345, 11.201], [1.855, 6.982, 16.109], [4.71, 0.629, 7.997], [7.489, 8.835, 5.427], [2.315, 10.364, 11.23], [4.408, 0.924, 6.407], [9.899, 2.354, 18.301], [2.408, 1.248, 12.09], [7.22, 0.104, 7.484], [5.133, 5.852, 11.471], [5.75, 8.758, 8.3], [9.016, 5.047, 7.522], [2.831, 7.26, 6.466], [1.264, 1.53, 13.303], [8.466, 8.939, 11.368], [1.318, 0.357, 6.402], [1.547, 7.996, 7.193], [1.55, 3.467, 9.951], [9.495, 9.489, 14.872], [1.162, 4.979, 10.289], [7.268, 7.373, 6.108], [4.265, 6.544, 6.789], [1.428, 8.338, 13.366], [5.257, 3.793, 6.801], [1.049, 0.831, 7.939], [0.701, 3.16, 13.486], [5.643, 7.14, 6.147], [7.098, 10.354, 5.872], [4.976, 2.284, 10.596], [3.819, 8.693, 10.209], [0.276, 7.023, 7.476], [9.638, 9.986, 10.817], [7.272, 7.601, 13.542], [0.19, 2.919, 9.311], [8.124, 0.929, 5.21], [0.478, 6.371, 10.65], [7.982, 2.669, 16.647], [0.993, 2.418, 22.121], [0.994, 7.672, 22.119], [6.246, 3.571, 22.543], [2.88, 6.667, 14.907], [6.206, 3.72, 16.406], [9.748, 8.822, 22.544], [9.745, 10.258, 21.015], [1.11, 1.088, 18.347], [9.665, 10.374, 18.811], [2.739, 8.82, 22.545], [7.993, 7.674, 22.124], [7.993, 1.168, 20.535], [4.493, 1.168, 20.532], [2.744, 5.007, 21.022], [6.244, 8.822, 22.552], [9.744, 6.38, 22.493], [6.25, 5.2, 14.853], [2.601, 2.312, 17.921], [0.879, 5.714, 16.523], [6.155, 9.458, 17.067], [2.059, 6.523, 13.005], [7.947, 1.428, 18.288], [10.698, 3.13, 15.003], [7.997, 3.894, 20.728], [4.494, 6.42, 20.537], [0.997, 6.411, 20.54], [0.66, 10.656, 16.609], [0.995, 3.885, 20.73], [4.493, 7.67, 22.124], [6.241, 1.13, 22.489], [2.743, 10.255, 21.014], [6.539, 5.307, 12.06], [0.994, 9.135, 20.721], [2.747, 6.378, 22.494], [6.245, 5.011, 21.018], [0.878, 8.244, 15.928], [4.275, 1.351, 18.38], [2.607, 7.264, 17.532], [6.243, 10.259, 21.02], [9.748, 5.009, 21.021], [8.133, 6.45, 18.352], [6.304, 5.653, 18.895], [9.799, 5.161, 18.84], [4.704, 0.732, 14.452], [6.242, 10.41, 18.869], [2.742, 3.567, 22.55], [8.182, 1.589, 13.873], [4.494, 3.893, 20.733], [1.592, 4.499, 13.225], [2.703, 5.226, 18.982], [4.399, 6.181, 18.274], [6.023, 2.505, 18.197], [9.743, 1.128, 22.488], [4.495, 9.142, 20.735], [0.993, 1.161, 20.536], [5.328, 2.44, 15.238], [4.132, 6.484, 12.603], [7.993, 6.421, 20.54], [8.036, 5.224, 16.811], [9.609, 9.248, 17.072], [9.744, 3.57, 22.548], [6.242, 6.38, 22.492], [4.693, 10.832, 16.734], [7.994, 2.424, 22.117], [0.998, 6.306, 18.541], [7.993, 9.142, 20.733], [2.742, 1.125, 22.486], [4.493, 2.42, 22.118], [1.153, 9.852, 14.649], [2.745, 10.462, 18.939], [7.915, 10.554, 16.808], [3.753, 1.55, 12.89], [3.017, 10.222, 14.739], [8.058, 6.777, 11.828], [9.765, 3.86, 16.724], [5.972, 9.501, 14.938], [7.855, 9.936, 13.734], [7.783, 8.085, 17.243], [5.175, 7.652, 16.969], [5.374, 6.897, 14.812], [9.878, 3.176, 12.464], [7.588, 2.197, 11.346], [10.032, 7.675, 18.306]]}, "run_times": ["melt and quench of 2 cells with the learned potential PET-MAD, 64 runs (156 atoms): 2,606 to 5,207 s each on 4 vCPUs (AMD EPYC, Intel Xeon).", "r²SCAN relaxation, 128 runs (156 atoms): 310 to 4,120 s each on 16 vCPUs (AMD EPYC, Intel Xeon).", "HSE06 single point, 4 runs (156 atoms): 414 to 1,351 s each on 16 vCPUs (AMD EPYC)."]}